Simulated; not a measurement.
{"formula": "MoO2ICl", "space_group": "Cc", "property": "effective masses", "method": {"name": "r²SCAN+rVV10 without spin–orbit coupling or phonons, as the bare bands' conductivity masses, averaged over each edge's carriers at 300 K", "program": "The DFT code and BoltzTraP2 26.3.1", "known_error": "In our tests against HSE06 with spin–orbit coupling, r²SCAN's mean masses were 8% off for the electrons of 12 semiconductors and 13% off for the holes of nine, which were mostly too light."}, "notes": ["The layers lie in the bc plane.", "A carrier's mass is the harmonic mean over directions.", "The distance to the next band is the least at one k-point, among the states within 0.1 eV of the edge.", "Spin–orbit coupling on its heavy atoms can change the masses markedly.", "Coordinates of k are in the reciprocal axes of the conventional cell.", "The remaining notes are on the crystal's structure and ground state.", "With spin–orbit coupling a gap in r²SCAN+rVV10 is usually too narrow, so it needn't be nearer the real one than the gap without."], "caution": "Some of these results are doubtful; see the notes after them.", "values": {"electron_mass_mₑ": 0.68, "electron_masses_by_direction_mₑ": {"along c": 0.26, "normal to the bc plane": 2.1, "along b": 12}, "electron_mass_within_layers_mₑ": 0.51, "electron_density_of_states_mass_mₑ": 2.9, "effective_density_of_conduction_states_at_300_K_per_cm3": 1.2e+20, "conduction_bottom_at": "near k = (0.12, 0.01, −0.21)", "distance_to_the_next_conduction_band_eV": 0.16, "hole_mass_mₑ": 2.1, "hole_masses_by_direction_mₑ": {"at 5° from the normal to the bc plane": 1.5, "at 5° from c": 1.6, "along b": 6.0}, "hole_mass_within_layers_mₑ": 2.6, "hole_density_of_states_mass_mₑ": 6.8, "effective_density_of_valence_states_at_300_K_per_cm3": 4.4e+20, "valence_top_at": "Γ", "distance_to_the_next_valence_band_eV": 0.01}, "structure": {"cell": {"a": 15.776, "b": 4.03, "c": 7.332, "beta": 103.43}, "sites": [["Mo", "4a", 0, 0.0928, 0], ["O", "4a", 0.0011, -0.0002, 0.7504], ["O", "4a", 0.0016, 0.4854, 0.5007], ["I", "4a", 0.1745, -0.0061, 0.5869], ["Cl", "4a", 0.3504, 0.4987, 0.9249]], "relaxed_in": "r²SCAN+rVV10", "starting_structure": "a calculated one from the Open Quantum Materials Database"}, "ground_state": {"method": "r²SCAN+rVV10", "program": "dft", "energy_above_hull_meV_per_atom": 22, "magnetic_order": "none"}, "notes_on_the_results": {"notes": ["With spin–orbit coupling the valence top is at a point near k = (0.1, 0.01, −0.17), so the holes' masses may differ from these.", "The remaining notes are on the crystal's structure and ground state.", "At its size, the gap in r²SCAN+rVV10 is typically 20 to 40% too narrow, by our tests, and can be under half the real one."]}, "run_times": {"this_property": ["r²SCAN+rVV10 single point with band energies, 5 runs (10 atoms, 120 k-points): from 16 s (bands at 69 k-points) to 37 s (bands at 320 k-points) on 16 vCPUs (Intel Xeon), summing to 2.1 min.", "r²SCAN+rVV10 single point with band energies (10 atoms, 120 k-points, bands at 2 k-points): 19 s on 4 vCPUs (Intel Xeon).", "BoltzTraP2, band interpolation and Boltzmann transport (10 atoms, 5 bands, 593 irreducible k-points): 6 s on 4 vCPUs (Intel Xeon).", "Together these used 35 vCPU-minutes."]}}